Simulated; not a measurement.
{"formula": "NaSbF6", "space_group": "Fm-3m", "property": "surface energy and band edges", "of": {"face": "(1 1 1)", "termination": "half a plane of Na, with 3 F at 1.31 Å beneath it as cut"}, "method": {"name": "r²SCAN on a slab, with HSE06 for the band edges that are marked so", "program": "dft", "known_error": "In our tests on ten faces, ionisation energies were on average 0.4 eV off in HSE06 and 0.8 in r²SCAN, and up to 1.1 and 1.7 too low (MgO), and seven faces' affinities 0.3 and 0.4 eV off on average, and up to 0.9 and 1.2; the surface energy is untested."}, "notes": ["The band edges are the crystal's own, and leave out the face's states in the gap.", "The cut leaves half of one plane on each side, and a face that ends in a whole plane can have very different values.", "The cut breaks 10.0 Na–F (2.27 Å) bonds per nm², for the two new faces together.", "The slab is bare and stoichiometric. A learned potential (PET-OMat) chose its cut and starting positions, from which r²SCAN relaxed it, with its middle held. A reconstruction may have been missed.", "The values leave out spin–orbit coupling.", "The remaining notes are on the crystal's structure and ground state.", "A real form can lie above another if it is made at high pressure or temperature. DFT can also misrank two forms, as r²SCAN puts rutile above anatase, and hcp Co above bcc.", "The gap of a halide in r²SCAN is typically 25 to 35% too narrow, by our tests."], "caution": "Some of these results are doubtful; see the notes after them.", "structure": {"cell": {"a": 8.315}, "sites": [["Na", "4a", 0, 0, 0], ["Sb", "4b", 0.5, 0.5, 0.5], ["F", "24e", 0.2726, 0, 0]], "relaxed_in": "r²SCAN", "starting_structure": "a calculated one from the Materials Project", "slab": {"atoms": 80, "thickness_A": 24.0, "surface_cell": {"a": 5.88, "b": 10.18, "gamma": 90.0}}}, "values": {"surface_energy_J_per_m2": 0.26, "ionisation_energy_eV": 10.57, "electron_affinity_eV": 4.31, "ionisation_energy_hse06_eV": 11.78, "electron_affinity_hse06_eV": 4.07, "gap_at_face_eV": 6.04, "filled_surface_states_above_valence_top_eV": 0.22, "tensile_surface_stress_averaged_over_directions_N_per_m": -0.1, "outer_atoms_move_out_from_slab_middle_A": {"Na": -1.79}}, "ground_state": {"method": "r²SCAN", "program": "dft", "energy_above_hull_meV_per_atom": 7, "magnetic_order": "none"}, "notes_on_the_results": {"notes": ["Relaxing moves Na atoms by up to 1.9 Å, so the values are of a face that has rearranged, and may no longer end as it was cut.", "The gap is wider than any in our tests, so the band edges may be off by more than in those.", "The remaining notes are on the crystal's structure and ground state.", "The crystal lies 7 meV per atom above another structure of this formula, one built by analogy with a form of NaBiF₆, in space group R-3."]}, "run_times": {"this_property": ["The learned potential PET-OMat, first guess at the structure, which DFT may not use (8 atoms): 8 s on 4 vCPUs (Intel Xeon).", "The learned potential PET-OMat, screening and relaxations of candidate slabs, 3 runs (at most 128 atoms): from 68 s (1 face) to 6.2 min (7 faces) on 16 vCPUs, summing to 9.4 min.", "r²SCAN relaxation in a fixed cell, 2 runs (cell with vacuum): 24 s (24 atoms, 9 k-points, 5 steps) and 30 s (32 atoms, 6 k-points, 4 steps) on 4 vCPUs (Intel Xeon).", "r²SCAN relaxation in a fixed cell, 4 runs (cell with vacuum): from 13 s (40 atoms, 9 k-points, 4 steps) to 41 s (48 atoms, 6 k-points, 7 steps) on 16 vCPUs, summing to 1.9 min.", "r²SCAN single point, 8 runs: from 6 s (8 atoms, 96 k-points) to 38 s (32 atoms, 12 k-points, cell with vacuum) on 4 vCPUs, summing to 2.8 min.", "r²SCAN single point, 4 runs (cell with vacuum): from 12 s (48 atoms, 8 k-points) to 34 s (80 atoms, 8 k-points) on 16 vCPUs (AMD EPYC), summing to 77 s.", "r²SCAN single point with band energies, 3 runs (cell with vacuum): from 14 s (40 atoms, 16 k-points, bands at 17 k-points) to 63 s (80 atoms, 8 k-points, bands at 18 k-points) on 16 vCPUs (AMD EPYC), summing to 1.9 min.", "r²SCAN single point with band energies (8 atoms, 4×4×4 k-mesh, bands at 1 k-point): 4 s on 4 vCPUs (Intel Xeon).", "HSE06 single point (8 atoms, 4×4×4 k-mesh): 8 s on 16 vCPUs (AMD EPYC).", "HSE06 single point, 3 runs (cell with vacuum): from 23 s (24 atoms, 9 k-points) to 84 s (48 atoms, 6 k-points) on 16 vCPUs, summing to 2.3 min.", "Together these used 4.8 vCPU-hours.", "These runs were for 3 cuts of its faces together."]}}